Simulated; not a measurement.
{"material": "amorphous Ge₃₂P₁₂S₃₈Te₁₈", "nominal_atomic_percent": {"Ge": 32.0, "P": 12.0, "S": 38.0, "Te": 18.0}, "how_its_cells_were_made": "A learned potential (a NEP) cooled 6 melts of about 100 atoms (starting temperature 1200 K) at 0.7 K/ps, under 0.3 GPa, and another, PET-MAD, annealed them. VASP, in r²SCAN+rVV10 without spin, then relaxed each glass's atoms and volume at 0 K. The melts were cooled under a load, which was chosen to bring six trial glasses near their measured densities. So fast a quench leaves more disorder than a real glass has, and the composition may really crystallise or unmix.", "cell": "Number 4 of 6. One cell's values scatter about the glass's.", "atoms_in_the_cell": {"Ge": 32, "P": 12, "S": 38, "Te": 18}, "structure": {"method": "A learned potential's quench, last relaxed in r²SCAN+rVV10 by our DFT code.", "cubic_cell_side_angstrom": 13.991, "positions_angstrom": {"Ge": [[4.33, 8.71, 2.15], [10.77, 7.2, 3.36], [2.51, 5.65, 7.39], [9.95, 11.06, 0.57], [2.64, 4.82, 10.98], [11.99, 10.34, 1.9], [4.03, 7.98, 12.64], [2.46, 0.61, 5.66], [10.07, 3.65, 10.49], [12.65, 10.64, 4.42], [12.25, 5.91, 9.98], [6.82, 11.51, 3.41], [0.37, 7.95, 6.04], [8.04, 1.0, 9.68], [12.94, 11.66, 12.65], [13.35, 4.32, 5.81], [6.93, 3.71, 4.96], [10.05, 3.51, 2.99], [6.34, 5.02, 11.79], [7.73, 6.22, 1.08], [13.88, 12.79, 4.59], [1.65, 3.92, 4.62], [13.81, 2.89, 12.01], [4.6, 10.37, 9.51], [0.61, 5.44, 0.39], [4.95, 13.42, 11.62], [8.83, 0.06, 2.48], [9.08, 7.53, 8.72], [7.81, 4.45, 9.82], [12.21, 0.56, 2.22], [2.85, 13.43, 8.82], [4.58, 5.37, 2.73]], "P": [[8.2, 9.44, 0.88], [2.02, 6.48, 12.55], [6.14, 9.06, 8.18], [1.59, 9.89, 12.06], [6.23, 8.51, 3.72], [1.4, 7.81, 9.59], [0.58, 1.32, 6.91], [0.51, 7.9, 11.64], [2.99, 8.99, 10.59], [5.51, 10.23, 4.96], [13.45, 13.9, 13.23], [8.39, 8.64, 2.98]], "S": [[5.73, 11.35, 11.22], [0.25, 11.04, 10.88], [8.54, 12.86, 0.65], [7.82, 9.35, 9.39], [10.14, 5.45, 1.84], [2.61, 7.66, 6.39], [2.01, 12.46, 5.18], [13.03, 0.6, 5.71], [2.81, 13.61, 11.03], [8.45, 7.92, 13.55], [13.73, 10.51, 0.41], [13.31, 6.43, 4.71], [7.59, 5.94, 8.19], [5.78, 7.14, 11.4], [0.61, 9.5, 4.41], [3.47, 4.22, 5.96], [3.86, 5.4, 9.17], [8.88, 2.12, 1.6], [5.93, 1.08, 10.5], [7.08, 13.68, 3.86], [11.44, 4.0, 8.79], [7.59, 2.75, 8.36], [10.68, 13.68, 3.65], [1.02, 3.49, 10.23], [7.92, 4.68, 13.33], [6.77, 10.47, 6.63], [3.29, 11.36, 8.04], [9.22, 3.61, 5.03], [0.08, 13.42, 2.42], [5.08, 6.79, 1.01], [0.68, 13.77, 8.4], [0.39, 5.23, 7.69], [8.86, 10.55, 3.77], [9.66, 1.5, 11.11], [11.68, 8.16, 1.49], [13.18, 0.82, 11.36], [10.23, 7.12, 10.55], [11.53, 0.24, 0.12]], "Te": [[1.24, 2.8, 0.16], [12.56, 3.08, 2.64], [4.37, 0.96, 7.41], [8.54, 12.97, 8.22], [5.69, 6.45, 4.97], [11.11, 10.47, 6.69], [3.34, 12.43, 1.25], [4.3, 3.65, 12.58], [2.0, 5.93, 2.8], [6.21, 3.4, 2.35], [5.76, 10.78, 1.01], [11.7, 4.47, 12.47], [11.22, 12.69, 8.71], [13.62, 9.14, 8.31], [2.67, 1.84, 3.42], [10.5, 11.09, 12.0], [10.08, 7.67, 6.37], [4.97, 0.27, 0.08]]}}, "density": {"method": "The volume that VASP's r²SCAN+rVV10 gave after the learned potential's quench.", "known_error": "It was about 4% under the measured density in 32 chalcogenide glasses and films.", "g_per_cm3": 3.77}, "thermal_conductivity": {"method": "Calculated by the harmonic theory of Allen and Feldman, in r²SCAN+rVV10 without spin, by our plane-wave PAW DFT code. That relaxed the cell's atoms again at its volume, to 0.003 eV/Å, and found its force constants by perturbation theory, at 300 eV and Γ. They were interpolated to 4×4×4 wavevectors. The long-ranged forces of the Born charges are left out in this cell, and the levels there are smeared by 0.05 eV. A mode's diffusivity sums its couplings to the others by the heat flux, and we gave that sum's delta function a Gaussian's standard deviation of 0.52 meV, which is four spacings of the lower half of the modes. The modes have Bose–Einstein statistics, and the structure is frozen at every temperature. Anharmonicity, the long free paths of sound waves, any electrons' heat and a film's interfaces are left out.", "known_error": "It usually reads low, and it failed its check on changes. For about 35 chalcogenide glasses and films at room temperature, it gave a median of about 0.75 of the measured value, and 0.6 to 1.15 for eight in ten. Most bulk selenides read about 0.7, as did Ge₂Sb₂Te₅, the best-measured film, while one laboratory's films and two Te-rich glasses mostly read high. It followed the changes among bulk Ge–Ga–Se glasses, but among like tellurides it did worse than assuming none. Other temperatures are unchecked, and many such glasses soften or crystallise below 600 K.", "at_300_k_w_per_m_k": 0.172, "along_x_y_and_z_at_300_k_w_per_m_k": [0.166, 0.199, 0.152], "by_temperature_w_per_m_k": {"100 K": 0.148, "150 K": 0.161, "200 K": 0.167, "250 K": 0.17, "300 K": 0.172, "400 K": 0.174, "500 K": 0.175, "600 K": 0.176}, "notes_on_the_results": {"cautions": ["Its response to a field was very uneven, or off by over 10% by the program's estimate, so it was run again without the field."]}}, "run_times": ["r²SCAN+rVV10 relaxation, perturbation theory with a field and Allen–Feldman sums in our DFT code (100 atoms): 711 s on 16 vCPUs (AMD EPYC).", "r²SCAN+rVV10 relaxation, perturbation theory and Allen–Feldman sums in our DFT code (100 atoms): 513 s on 16 vCPUs (AMD EPYC)."]}